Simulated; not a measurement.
{"formula": "SrPd4Sn4", "space_group": "I4/m", "property": "Bader charges", "method": {"name": "r²SCAN, with Bader's analysis of the density", "program": "our DFT code", "known_error": "In our tests on over 100 crystals, our DFT code's and VASP's mean charges of an element differed by 0.01 e in the median, and by about 0.3 e at most, in perchlorates, where our DFT code's match a calculation with all the electrons."}, "notes": ["A Bader charge is not an oxidation state: in a salt it's usually smaller, and in an alloy it also counts how the atoms share the space.", "Our own script averages the atoms' charges, and gives any maximum of the density on a bond between two like atoms of a non-metal or metalloid to those atoms.", "Electrons between the atoms, as in an electride, count as an atom's unless the density has a maximum there.", "The values leave out spin–orbit coupling."], "structure": {"cell": {"a": 9.128, "c": 5.128}, "sites": [["Sr", "2a", 0, 0, 0], ["Pd", "8h", 0.1757, 0.3221, 0], ["Sn", "8h", 0.1248, 0.6159, 0]], "relaxed_in": "r²SCAN", "starting_structure": "a calculated one from the Alexandria database"}, "values": {"mean_charges_e": {"Sr": 1.51, "Pd": -0.8, "Sn": 0.42}, "mean_basin_volumes_Å3": {"Sr": 24.0, "Pd": 25.1, "Sn": 22.3}}, "ground_state": {"method": "r²SCAN", "program": "our DFT code", "energy_above_hull_meV_per_atom": 94, "magnetic_order": "none"}, "run_times": {"this_property": ["Our DFT code, r²SCAN single point with Bader charges (9 atoms, 500 k-points): 28 s on 4 vCPUs (AMD EPYC)."]}}